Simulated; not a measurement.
{"property": "cleavage", "host": "NiSi", "host_structure": "MnP-type", "plane": "(1 1 0)", "series": ["The cleavage of MnP-type NiSi", "The cleavage of MnP-type crystals on (1 1 0)"], "definition": "The work of separation is the energy to part the crystal at a cut, per unit area, and so is the sum of the two new faces' energies. The rigid one moves the two sides apart with no atom relaxed, and the traction is its slope with the opening. The cut is the one with the lowest relaxed work that was found in the plane's own cell, and the lowest work also counts any wider cell that was searched. Griffith's toughness is the stress intensity at which a sharp mode-I crack on this plane releases the lowest work, by anisotropic elasticity in plane strain. It is given as a range over the directions of the crack's front. It leaves out lattice trapping and plastic flow, so a ductile metal's real toughness is far higher. The z axis is the plane's normal, so a slab's upper face is (1 1 0).", "method": "r²SCAN in VASP 6.6.1 (a patched build), on 48 atoms that are 16.8 Å thick, in a cell of 5.56 × 6.11 Å, with about 12.5 Å of vacuum once they're apart. The learned potential PET-MAD ranked 21 cuts of the plane's own cell, and searched the lowest for other forms, in 158 relaxations from shakes and bursts of heat. No wider cell was searched. r²SCAN then relaxed the starts that are listed, and every value and structure here is DFT's. No atom was added or removed, and a reconstruction of a longer period would be missed. Proposed forms in which a layer peels off were left out, since in a metastable crystal they begin another phase. So were clean faces on which the search's heat or hard shakes had put an atom on another element's site, or sunk one metal below another, which takes diffusion. The slab's middle, with 14 of its atoms, was held as in the crystal. The rest was relaxed on 16 k-points, and the energy is on 48 k-points, with Methfessel–Paxton smearing of 0.2 eV and, where its faces differ, a dipole correction. A relaxation had that only if the slab has a gap and its two vacuum levels differ by over 1 eV. The closed cell has the same points in the plane, and its cut was opened by lengthening its third vector, with fewer points along that as it opens, which can move the curve's tail by up to 3% of the work. All values are from plane waves to 600 eV and the PAW datasets Ni_sv_GW and Si. Stresses were corrected for the basis's Pulay stress. Moments, parallel on each face, were tried on any d elements among the atoms that lose bonds. A magnetic state is given if it's over 4 meV lower, so where moments are just setting in, a traction can be too high by a few per cent of the peak. PBEsol, RPBE and r²SCAN+rVV10 repeated the key energies, and the traction at r²SCAN's peak, as single points on its structures, strained to their own lattices, but for r²SCAN+rVV10, which is on r²SCAN's. The other functionals had the starting moments of r²SCAN's magnetic states, and tried no others. Bader's charges are from critic2. Neighbours are listed out to 2.76 Å, or to 1.22 times the nearest one's distance if that is more, and gaps are those on the k-mesh. There is no spin–orbit coupling, zero-point motion or temperature.", "known_errors": "The main method missed its check against published measurements, most of them taken from abstracts or at second hand: Griffith's toughness was off by 64% (1.3 MPa√m) at the median of 12 measured planes of metallic crystals, and too low in 9, as plastic flow adds to the real one, and the order was right in 60% of the pairs whose measurements differ by over 30%. The plane of lowest toughness was one that is seen to cleave most readily in 36 of 47 crystals. In a sample of planes, a finer k-mesh or a thicker slab moved the work by under 1%, but by 3% where a face reconstructs deeply. Single points in a second code, our DFT code, on the same structures gave most works within 2%, and all within about 4%. With dispersion a slab still attracts its images: twice the vacuum raised such functionals' works by up to 0.013 J/m², which is 3% of a layered crystal's. A harder search of the wider cells was then added wherever a wider form competes, except in metallic elements, but such a plane may have a still lower one. The traction is that of the cut of the lowest rigid work, and on the learned potential another cut's peak is over 10% lower in 4% of planes.", "rigid_work_of_separation_J_per_m2": {"r2SCAN": 4.67, "PBEsol": 4.97, "RPBE": 3.78, "r2SCAN+rVV10": 5.25}, "relaxed_work_of_separation_J_per_m2": {"r2SCAN": 3.78, "PBEsol": 4.13, "RPBE": 3.03, "r2SCAN+rVV10": 4.34}, "agreement_on_the_lowest_work": "The methods span 1.31 J/m², or 34% of their mean size.", "peak_traction_GPa": {"r2SCAN": 28.8, "PBEsol": 30.0, "RPBE": 24.8, "r2SCAN+rVV10": 30.1}, "agreement_on_the_traction": "The methods span 5.3 GPa, or 19% of their mean size.", "opening_at_the_peak_r2SCAN_ang": 0.6, "Griffith_toughness_r2SCAN_MPa_sqrt_m": [0.94, 1.03], "stiffness_along_the_normal_r2SCAN_GPa": 336, "cut": {"bonds_broken_in_the_cell": "4 Ni–Si of 2.30 Å, 2 Ni–Si of 2.36 Å, 4 Ni–Si of 2.39 Å, 2 Ni–Ni of 2.64 Å, 4 Si–Si of 2.65 Å, 2 Ni–Ni of 2.69 Å", "outermost_atoms": "1 Si on both faces", "shape": "the sides interlock by 0.40 Å", "bonds_broken_per_nm2": 53.0, "rigid_work_per_broken_bond_r2SCAN_eV": 0.55}, "perfect_crystal_r2SCAN": {"space_group": "Pnma (62)", "conventional_cell_to_which_the_indices_refer": {"a_ang": 5.11, "b_ang": 3.347, "c_ang": 5.561}, "atoms": [{"element": "Ni", "neighbours_ang": "1 Si at 2.264, 2 Si at 2.304, 1 Si at 2.363, 2 Si at 2.389, 2 Ni at 2.644, 2 Ni at 2.686", "bader_charge_e": -0.55}, {"element": "Si", "neighbours_ang": "1 Ni at 2.264, 2 Ni at 2.304, 1 Ni at 2.363, 2 Ni at 2.389, 2 Si at 2.646", "bader_charge_e": 0.55}]}, "rigid_opening_r2SCAN": {"columns": ["opening_ang", "energy_J_per_m2", "traction_GPa"], "rows": ["0 | 0.0 | 0.1", "0.15 | 0.133 | 16.2", "0.3 | 0.444 | 24.5", "0.45 | 0.842 | 28.0", "0.6 | 1.27 | 28.8", "0.8 | 1.836 | 27.7", "1.05 | 2.488 | 24.3", "1.4 | 3.223 | 17.8", "1.9 | 3.9 | 9.88", "2.6 | 4.34 | 4.21", "3.6 | 4.57 | 1.32", "apart | 4.67 | –"]}, "starts_on_the_coarser_mesh_r2SCAN": [{"start": "the rigid cut", "work_J_per_m2": 3.78, "ended": "as the one given"}, {"start": "the rigid cut", "cut": {"bonds_broken_in_the_cell": "4 Ni–Si of 2.30 Å, 2 Ni–Si of 2.36 Å, 4 Ni–Si of 2.39 Å, 2 Ni–Ni of 2.64 Å, 2 Si–Si of 2.65 Å, 2 Ni–Ni of 2.69 Å", "outermost_atoms": "1 Ni on both faces", "shape": "the sides interlock by 0.04 Å"}, "work_J_per_m2": 4.16}, {"start": "the rigid cut", "cut": {"bonds_broken_in_the_cell": "1 Ni–Si of 2.26 Å, 4 Ni–Si of 2.30 Å, 1 Ni–Si of 2.36 Å, 4 Ni–Si of 2.39 Å, 2 Ni–Ni of 2.64 Å, 2 Si–Si of 2.65 Å, 2 Ni–Ni of 2.69 Å", "outermost_atoms": "1 Si on the upper face and 2 Ni on the lower", "gap_between_its_atomic_planes_ang": 0.48}, "work_J_per_m2": 4.09}, {"start": "the potential's lowest", "cut": {"bonds_broken_in_the_cell": "1 Ni–Si of 2.26 Å, 4 Ni–Si of 2.30 Å, 1 Ni–Si of 2.36 Å, 4 Ni–Si of 2.39 Å, 2 Ni–Ni of 2.64 Å, 2 Si–Si of 2.65 Å, 2 Ni–Ni of 2.69 Å", "outermost_atoms": "1 Si on the upper face and 2 Ni on the lower", "gap_between_its_atomic_planes_ang": 0.48}, "work_J_per_m2": 3.98}, {"start": "a shake of the best", "work_J_per_m2": 3.78}], "relaxed_slab_r2SCAN": {"work_function_eV": 4.73, "outermost_atoms_of_either_face": [{"element": "Si", "depth_ang": 0.0, "moved_outwards_ang": -0.7, "moved_sideways_ang": 1.16, "neighbours_ang": "1 Ni at 2.250, 1 Ni at 2.274, 1 Ni at 2.430, 1 Si at 2.471, 1 Si at 2.535, 1 Ni at 2.668", "bader_charge_e": 0.29}, {"element": "Ni", "depth_ang": 0.41, "moved_outwards_ang": -0.23, "moved_sideways_ang": 0.24, "neighbours_ang": "1 Si at 2.185, 1 Si at 2.224, 2 Si at 2.246, 1 Ni at 2.533, 1 Ni at 2.680", "bader_charge_e": -0.55}, {"element": "Ni", "depth_ang": 0.46, "moved_outwards_ang": -0.23, "moved_sideways_ang": 0.21, "neighbours_ang": "1 Si at 2.197, 1 Si at 2.225, 1 Si at 2.274, 1 Si at 2.298, 1 Ni at 2.536, 1 Ni at 2.692", "bader_charge_e": -0.55}, {"element": "Si", "depth_ang": 0.61, "moved_outwards_ang": 0.09, "moved_sideways_ang": 0.1, "neighbours_ang": "1 Ni at 2.242, 1 Ni at 2.298, 2 Ni at 2.334, 1 Ni at 2.497, 1 Si at 2.586", "bader_charge_e": 0.38}, {"element": "Si", "depth_ang": 1.07, "moved_outwards_ang": 0.03, "moved_sideways_ang": 0.17, "neighbours_ang": "1 Ni at 2.197, 1 Ni at 2.224, 1 Ni at 2.262, 1 Ni at 2.313, 1 Ni at 2.385, 1 Si at 2.471, 1 Si at 2.586, 1 Si at 2.642", "bader_charge_e": 0.66}], "structure": {"cell_ang": [[5.561, 0.0, 0.0], [0.0, 6.108, 0.0], [0.0, 0.0, 29.7]], "atoms_ang": ["Ni -3.821 -0.690 8.541", "Ni -1.065 2.222 8.489", "Si -2.493 0.577 6.949", "Si -2.304 -2.167 9.445", "Ni -4.434 -4.471 7.362", "Ni -1.707 -1.508 7.405", "Si -5.135 -2.350 7.559", "Si -0.321 0.083 8.020", "Ni -3.831 1.104 11.341", "Ni -1.050 4.103 11.389", "Si -3.193 1.601 9.160", "Si -2.314 -0.297 12.242", "Ni -4.519 -2.840 9.929", "Ni -1.718 0.103 9.952", "Si -5.096 -0.602 10.447", "Si -0.488 1.856 10.802", "Ni -3.830 2.940 14.127", "Ni -1.050 5.928 14.171", "Si -3.241 3.369 11.845", "Si -2.315 1.534 15.049", "Ni -4.511 -1.031 12.728", "Ni -1.731 1.956 12.771", "Si -5.096 1.226 13.250", "Si -0.465 3.671 13.649", "Ni -3.830 4.775 16.927", "Ni -1.050 7.762 16.971", "Si -3.246 5.197 14.650", "Si -2.320 3.362 17.853", "Ni -4.511 0.803 15.527", "Ni -1.731 3.790 15.571", "Si -5.096 3.060 16.050", "Si -0.465 5.505 16.449", "Ni -3.843 6.628 19.746", "Ni -1.042 9.571 19.770", "Si -3.247 7.028 17.457", "Si -2.368 5.130 20.539", "Ni -4.510 2.628 18.310", "Ni -1.730 5.626 18.358", "Si -5.073 4.874 18.897", "Si -0.465 7.333 19.252", "Ni -3.854 8.239 22.294", "Ni -1.127 11.202 22.337", "Si -3.257 8.898 20.254", "Si -3.068 6.154 22.750", "Ni -4.496 4.509 21.210", "Ni -1.740 7.421 21.157", "Si -5.240 6.648 21.679", "Si -0.425 9.081 22.140"]}}, "run_times": ["r²SCAN relaxation of the crystal, in VASP (8 atoms): 1,353 s on 32 vCPUs (AMD EPYC).", "a search of cuts and their faces on the learned potential PET-MAD (48 atoms): 525 s on 16 vCPUs (Intel Xeon).", "r²SCAN relaxation of a slab, in VASP, 4 runs (48 atoms): 10,442 to 22,184 s each on 32 vCPUs (AMD EPYC).", "r²SCAN trial of moments, in VASP (48 atoms): 3,911 s on 32 vCPUs (AMD EPYC).", "r²SCAN relaxation of a slab, from a shake, in VASP (48 atoms): 7,600 s on 32 vCPUs (AMD EPYC).", "r²SCAN single point of a slab, in VASP, 5 runs (48 atoms): 1,493 to 9,706 s each on 32 vCPUs (AMD EPYC).", "r²SCAN single point of the closed cell, in VASP (48 atoms): 3,131 s on 32 vCPUs (Intel Xeon).", "r²SCAN single point of a partly opened cut, in VASP, 10 runs (48 atoms): 2,864 to 4,991 s each on 32 vCPUs (AMD EPYC, Intel Xeon).", "PBEsol relaxation of the crystal, in VASP (8 atoms): 310 s on 32 vCPUs (AMD EPYC).", "PBEsol single point of the closed cell, in VASP (48 atoms): 1,402 s on 32 vCPUs (AMD EPYC).", "PBEsol single point of a slab, in VASP, 2 runs (48 atoms): 2,829 to 6,135 s each on 32 vCPUs (AMD EPYC, Intel Xeon).", "PBEsol single point of a partly opened cut, in VASP (48 atoms): 3,161 s on 32 vCPUs (AMD EPYC).", "RPBE relaxation of the crystal, in VASP (8 atoms): 502 s on 32 vCPUs (AMD EPYC).", "RPBE single point of the closed cell, in VASP (48 atoms): 1,688 s on 32 vCPUs (AMD EPYC).", "RPBE single point of a slab, in VASP, 2 runs (48 atoms): 2,956 to 4,445 s each on 32 vCPUs (AMD EPYC, Intel Xeon).", "RPBE single point of a partly opened cut, in VASP (48 atoms): 2,611 s on 32 vCPUs (AMD EPYC).", "r²SCAN+rVV10 single point of the closed cell, in VASP (48 atoms): 2,462 s on 32 vCPUs (AMD EPYC).", "r²SCAN+rVV10 single point of a slab, in VASP, 2 runs (48 atoms): 2,562 to 4,217 s each on 32 vCPUs (AMD EPYC).", "r²SCAN+rVV10 single point of a partly opened cut, in VASP (48 atoms): 4,916 s on 32 vCPUs (AMD EPYC).", "r²SCAN phonons and stiffness of the unstrained crystal, in VASP (32 atoms): 7,366 s on 32 vCPUs (AMD EPYC)."]}